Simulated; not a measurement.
{"formula": "BaAu2GeSe4", "space_group": "I222", "property": "Pockels effect", "method": {"name": "r²SCAN perturbation theory for χ⁽²⁾, the Raman tensors and the Born charges, and r²SCAN+rVV10 finite displacements for the vibrations at Γ, in a clamped cell at 0 K and at low optical frequency", "program": "The DFT code, with our own scripts for combining those by Veithen, Gonze and Ghosez's formula", "known_error": "The error of these figures isn't known, since our tests against measurement counted no such run."}, "notes": ["A direction in square brackets is a lattice vector's.", "The values leave out spin–orbit coupling."], "caution": "Some of these results are doubtful; see the notes after them.", "structure": {"cell": {"a": 6.685, "b": 7.936, "c": 8.295}, "sites": [["Ba", "2a", 0, 0, 0], ["Au", "4j", 0, 0.5, 0.1761], ["Ge", "2c", 0, 0, 0.5], ["Se", "8k", 0.2, 0.1769, 0.6668]], "relaxed_in": "r²SCAN+rVV10", "starting_structure": "a calculated one, made by putting other elements into a structure from the Materials Project or the Crystallography Open Database and relaxing it with the learned potential PET-OMat"}, "values": {"largest_r_pm_per_V": null, "largest_n3r_pm_per_V": null, "largest_n3r_over_the_permittivity_along_the_field_pm_per_V": null}, "ground_state": {"method": "r²SCAN+rVV10", "program": "dft", "energy_above_hull_meV_per_atom": 12, "magnetic_order": "none"}, "notes_on_the_results": {"notes": ["This run failed a check, so its figures are only in these notes, as calculated, and aren't given as values. In r²SCAN+rVV10 the least direct gap is only 0.61 eV, under our limit of 0.7 eV, below which a response of third order depends strongly on the gap, and may not be converged.", "The electrons' response keeps r²SCAN's own gap, which is about 0.6 eV on its k-mesh, though a mesh can miss the band edges. The cell is clamped, as above its acoustic resonances, so the part that a piezoelectric strain adds is left out.", "r in pm/V, with its electrons' and its ions' parts in brackets, and x, y and z along a, b and c: r₄₁ = −7.62 (−2.76, −4.86), r₅₂ = −3.97 (−2.39, −1.58), r₆₃ = −2.41 (−2.12, −0.28), and symmetry gives the rest.", "The largest coefficient for any polarisation of the light and direction of the field is 7.62 pm/V, for light polarised along [011] and a field along a. The clamped permittivity along that field is 14.2.", "Of that coefficient, taken as positive, the electrons give +2.76 pm/V and the ions +4.85. The ions' largest parts come from the vibrations at 28 cm⁻¹ (+5.63 pm/V, with its kinetic energy 52% on Ba, 30% on Se and 17% on Au) and 259 cm⁻¹ (−0.83 pm/V, with 56% on Ge and 44% on Se). An assumed error of 0.06 eV/Å² in the force constants could change the largest r by about 1.05 pm/V.", "The electrons' refractive index n at low frequency is 2.900 for light polarised along a, 2.699 along b and 2.543 along c. A field E changes the refractive index n by −n³rE/2.", "The product n³r reaches 137 pm/V, for about the same light and field as r.", "The ratio of n³r to the clamped permittivity along the field reaches 9.62 pm/V, for about the same light and field as r.", "The remaining notes are on the crystal's structure and ground state.", "At its size, the gap in r²SCAN+rVV10 is typically 20 to 40% too narrow, by our tests, and can be under half the real one."]}, "run_times": {"this_property": ["r²SCAN DFPT Raman tensors and χ⁽²⁾ with their ground state (8 atoms, 4×4×4 k-mesh, 8×8×8 k-mesh for the density and further k-points of its own for the field's response): 12 min on 16 vCPUs (AMD EPYC).", "r²SCAN+rVV10 finite-difference Γ-point phonons with their ground state, 2 runs (8 atoms): 92 s (192 k-points) and 4.5 min (9×9×9 k-mesh) on 16 vCPUs (AMD EPYC).", "r²SCAN DFPT permittivity and Born charges with their ground state (8 atoms, 192 k-points, 8×8×8 k-mesh for the density and further k-points of its own for the field's response): 3.2 min on 4 vCPUs (Intel Xeon 6975P-C).", "Together these used 5.1 vCPU-hours."]}}